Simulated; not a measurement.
{"formula": "La2SnBr8", "space_group": "C2/m", "property": "relaxed structure and formation energy", "method": {"name": "r²SCAN+rVV10", "program": "dft", "known_error": "On layered crystals in our tests, it missed measured formation enthalpies by 0.08 eV per atom and volumes by 1.9% on average. Its competing phases and elements may have used any of our builds. Put on one zero, their energies agreed within 0.13 meV per atom in nine of ten, but about one magnetic run in fifty ended in another state."}, "notes": ["The values with spin–orbit coupling rest on a further run, with no atom moved. All the others leave it out.", "The hull is built from a list of measured and predicted phases of these elements, in the same method. Most of those were relaxed by a learned potential and then loosely by DFT, which in a few left the potential's cell as it was.", "A label such as Br1 counts that element's sites, in the structure's order.", "Our list of phases has no other structure of this formula, so none was compared.", "The gap of a halide in r²SCAN+rVV10 is typically 25 to 35% too narrow, by our tests."], "structure": {"cell": {"a": 21.644, "b": 4.271, "c": 7.728, "beta": 90.85}, "sites": [["La", "4i", 0.3395, 0, 0.6716], ["Sn", "2a", 0, 0, 0], ["Br", "4i", 0.1084, 0, 0.5445], ["Br", "4i", 0.1385, 0, 0.0383], ["Br", "4i", 0.264, 0, 0.3126], ["Br", "4i", 0.4824, 0, 0.7404]], "relaxed_in": "r²SCAN+rVV10", "before_relaxation": {"source": "a calculated one from the Alexandria database", "space_group": "C2/m", "cell": {"a": 22.943, "b": 4.285, "c": 8.486, "beta": 97.63}, "sites": [["La", "4i", 0.3413, 0, 0.6644], ["Sn", "2a", 0, 0, 0], ["Br", "4i", 0.1145, 0, 0.5275], ["Br", "4i", 0.1326, 0, 0.0636], ["Br", "4i", 0.2572, 0, 0.3298], ["Br", "4i", 0.4807, 0, 0.7523]]}}, "values": {"formation_energy_eV_per_atom": -1.855, "energy_above_hull_meV_per_atom": 45, "cohesive_energy_eV_per_atom": 4.02, "band_gap_eV": 2.68, "gap_is_direct": false, "least_direct_gap_eV": 2.8, "density_g_per_cm3": 4.82, "volume_Å3_per_atom": 32.47, "magnetic_order": "none", "formation_energy_with_spin_orbit_eV_per_atom": -1.849, "band_gap_with_spin_orbit_eV": 2.65, "least_direct_gap_with_spin_orbit_eV": 2.75, "dimensions_of_bonding": 2, "is_polar": false, "nearest_neighbours_Å": {"La–Br": 2.94, "Sn–Br": 2.95}, "neighbours": {"La": "8 Br at 2.94 to 3.20 Å", "Sn": "6 Br (4 at 2.95 and 2 at 3.01 Å) [SnBr₆ octahedron, angles 79 to 101°]", "Br1": "2 La at 2.94 Å (93° apart)", "Br2": "1 Sn at 3.01 Å and 2 La at 3.13 Å", "Br3": "3 La (2 at 3.10 and 1 at 3.20 Å)", "Br4": "2 Sn at 2.95 Å and 1 La at 3.13 Å"}, "lowest_mixture_of_other_formulas": [{"formula": "LaBr3", "space_group": "P6_3/m", "share_of_atoms": 0.727, "formation_energy_eV_per_atom": -2.301, "structure_is_from": "the Materials Project"}, {"formula": "SnBr2", "space_group": "Pnma", "share_of_atoms": 0.273, "formation_energy_eV_per_atom": -0.832, "structure_is_from": "the Materials Project"}], "energy_above_that_mixture_meV_per_atom": 45}, "notes_on_the_results": {"notes": ["DFT reaches this structure both by itself and after a learned potential has taken the relaxation's first steps. No distortion of lower symmetry was looked for, except any that an order of spins or orbitals brings, so the crystal may be unstable against one.", "Through its 8 Br, La shares faces with 2 La, and edges with 2 La and 2 Sn. Through its 6 Br, Sn shares edges with 4 La and 2 Sn.", "The strongest bonds, judged by their lengths, form layers, and the shortest contact between those is Br–Br at 3.80 Å.", "The formation energy is relative to double hcp La, grey Sn and solid Br₂.", "No moments survive from a start with parallel spins.", "The band gap is indirect, from a point near k = (1, 0.26, −0.5) to Γ. The least direct gap lies at a point near k = (0.54, 0, 0.18). Here k is in the reciprocal axes of the conventional cell."]}, "run_times": {"relaxation_and_ground_state": ["The learned potential PET-MAD, first guess at the structure, which DFT may not use (11 atoms): 15 s on 4 vCPUs (Intel Xeon).", "r²SCAN+rVV10 single point, 3 runs (11 atoms): from 6 s (25 k-points) to 17 s (36 k-points, spin-polarised) on 4 vCPUs, summing to 33 s.", "r²SCAN+rVV10 relaxation, 4 runs (11 atoms): from 7 s (25 k-points, 2 steps) to 16 s (36 k-points, 8 steps) on 16 vCPUs, summing to 41 s.", "r²SCAN+rVV10 single point with band energies, 2 runs (11 atoms, 36 k-points): 7 s (bands at 39 k-points) and 11 s (bands at 63 k-points) on 16 vCPUs (AMD EPYC).", "r²SCAN+rVV10+SOC single point with band energies (11 atoms, 25 k-points, bands at 14 k-points): 10 s on 16 vCPUs (Intel Xeon).", "Together these used 22 vCPU-minutes."]}}